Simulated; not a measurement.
{"formula": "RaSn(BO3)2", "space_group": "R-3", "property": "relaxed structure and formation energy", "method": {"name": "r²SCAN", "program": "dft", "known_error": "On oxides and halides in our tests, it missed measured formation enthalpies by 0.07 eV per atom and volumes by 1% on average."}, "notes": ["A learned potential took the relaxation's first steps, and DFT finished it. No distortion of lower symmetry was looked for, except any that an order of spins or orbitals brings, so the crystal may be unstable against one.", "The values with spin–orbit coupling rest on a further run, with no atom moved. All the others leave it out.", "The hull is built from a list of measured and predicted phases of these elements, in the same method. Most of those were relaxed by a learned potential and then loosely by DFT, which in a few left the potential's cell as it was.", "Our list of phases has no other structure of this formula, so none was compared.", "Nearly all the compounds of Ra from which the hull is built are copies of like elements' compounds, so a missing competing phase is likelier than usual.", "Radium has no stable isotope, so this crystal is radioactive.", "The gap in r²SCAN is typically 20 to 30% too narrow, by our tests."], "structure": {"cell": {"a": 5.085, "c": 17.922}, "sites": [["Ra", "3a", 0, 0, 0], ["Sn", "3b", 0, 0, 0.5], ["B", "6c", 0, 0, 0.2302], ["O", "18f", 0.0325, 0.4446, 0.9011]], "relaxed_in": "r²SCAN", "before_relaxation": {"source": "a guess, made by putting other elements into another crystal's structure, with its cell estimated from like compounds, by learned potentials and a fit to DFT's volumes", "space_group": "R-3", "cell": {"a": 5.101, "c": 17.937}, "sites": [["Ra", "3a", 0, 0, 0], ["Sn", "3b", 0, 0, 0.5], ["B", "6c", 0, 0, 0.2306], ["O", "18f", 0.0337, 0.441, 0.9007]]}}, "values": {"formation_energy_eV_per_atom": -2.578, "energy_above_hull_meV_per_atom": 0, "cohesive_energy_eV_per_atom": 5.99, "band_gap_eV": 4.37, "gap_is_direct": false, "least_direct_gap_eV": 4.51, "density_g_per_cm3": 5.74, "volume_Å3_per_atom": 13.38, "magnetic_order": "none", "formation_energy_with_spin_orbit_eV_per_atom": -2.574, "band_gap_with_spin_orbit_eV": 4.36, "least_direct_gap_with_spin_orbit_eV": 4.5, "dimensions_of_bonding": 3, "is_polar": false, "nearest_neighbours_Å": {"B–O": 1.38, "Sn–O": 2.05, "Ra–O": 2.81}, "neighbours": {"Ra": "6 O at 2.81 Å [RaO₆ octahedron, angles 84 to 96°; 6 more O at 3.41 Å]", "Sn": "6 O at 2.05 Å [SnO₆ octahedron]", "B": "3 O at 1.38 Å", "O": "1 B at 1.38 Å, 1 Sn at 2.05 Å (B–O–Sn 133°) and 1 Ra at 2.81 Å"}, "lowest_mixture_of_other_formulas": [{"formula": "RaB2O4", "space_group": "R-3c", "share_of_atoms": 0.7, "formation_energy_eV_per_atom": -2.853, "structure_is_by_analogy": true}, {"formula": "SnO2", "space_group": "P4_2/mnm", "share_of_atoms": 0.3, "formation_energy_eV_per_atom": -1.869, "structure_is_from": "the Materials Project"}], "energy_above_that_mixture_meV_per_atom": -20}, "notes_on_the_results": {"notes": ["Through its 6 O, Ra shares corners with 6 Sn and 6 B. Through its 6 O, Sn shares corners with 6 Ra and 6 B. Through its 3 O, B shares corners with 3 Ra and 3 Sn.", "The formation energy is relative to bcc Ra, grey Sn, α-rhombohedral B and O₂ molecules.", "The relaxed crystal is itself among the listed phases, one built by analogy with a form of BaSnB₂O₆.", "No moments survive from a start with parallel spins.", "The band gap is indirect, from a point near k = (0.02, 0.24, 0.54) to Γ. The least direct gap lies at Γ. Here k is in the reciprocal axes of the conventional cell."]}, "run_times": {"relaxation_and_ground_state": ["The learned potential PET-MAD, first guess at the structure, which DFT may not use (10 atoms): 13 s on 4 vCPUs (AMD EPYC).", "r²SCAN single point, 3 runs (10 atoms): from 5 s (4×4×4 k-mesh) to 41 s (81 k-points, spin-polarised) on 4 vCPUs (Intel Xeon), summing to 60 s.", "r²SCAN relaxation (10 atoms, 81 k-points, 9 steps): 91 s on 4 vCPUs (Intel Xeon).", "r²SCAN single point with band energies, 3 runs (10 atoms, 81 k-points): from 12 s (bands at 18 k-points) to 17 s (bands at 91 k-points) on 4 vCPUs (Intel Xeon), summing to 41 s.", "r²SCAN+SOC single point with band energies (10 atoms, 4×4×4 k-mesh, bands at 9 k-points): 27 s on 4 vCPUs (Intel Xeon).", "Together these used 15 vCPU-minutes."]}}